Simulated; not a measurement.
{"formula": "LaYV2O8", "space_group": "I-4m2", "property": "large polarons", "method": {"name": "r²SCAN, by Fröhlich's model and Feynman's solution of it, from the band masses, the Born charges and the vibrations at Γ", "program": "dft", "known_error": "In our tests on six simple semiconductors and halides, the electrons' coupling lay within 20% of the value that follows from measurements in five (listed by Devreese, arXiv:cond-mat/0004497) and was half of it in CuCl (whose measured phonon we took from memory), and holes, edges of d or f bands and compounds of Pb, Bi or Po weren't tested."}, "notes": ["Masses are in electron masses, at the polar phonons' energy from each band edge, and α is the Fröhlich coupling. The model leaves out short-range forces, which can trap a carrier whatever its α.", "Here k is in the reciprocal vectors of the cell that is given.", "The remaining notes are on the crystal's structure and ground state.", "In our tests on thirteen oxides of pentavalent V, the gap in r²SCAN was from 13% narrower than the measured one to 30% wider, and more often wider."], "values": {"electron_frohlich_coupling": 2.95, "electron_polaron_binding_meV": 187, "electron_polaron_mass_m_e": 2.3, "hole_frohlich_coupling": null, "hole_polaron_binding_meV": null, "hole_polaron_mass_m_e": null, "mean_longitudinal_polar_phonon_meV": 61}, "structure": {"cell": {"a": 7.304, "c": 6.412}, "sites": [["La", "2a", 0, 0, 0], ["Y", "2c", 0, 0.5, 0.25], ["V", "2b", 0, 0, 0.5], ["V", "2d", 0, 0.5, 0.75], ["O", "8i", 0.1848, 0, 0.6645], ["O", "8i", 0.3242, 0, 0.0747]], "relaxed_in": "r²SCAN", "starting_structure": "a guess, made by putting other elements into another crystal's structure, and relaxing or resizing it with learned potentials"}, "ground_state": {"method": "r²SCAN", "program": "dft", "energy_above_hull_meV_per_atom": 18, "magnetic_order": "none"}, "notes_on_the_results": {"notes": ["ε∞ is 3.95 and ε₀ is 12.0, and 1/ε∞ − 1/ε₀, as a mean over directions, is 0.169. The longitudinal polar modes that screen most lie between 30 and 117 meV. One mean stands for them only roughly.", "Electrons, at Γ: the conductivity mass is 1.2, and α uses ⟨√m⟩² = 1.2. Summed over the polar modes, α is 2.95, and with a mean phonon of 61 meV the length √(ħ/2mω) is 7.1 Å. The polaron is bound by 187 meV, and its mass is 2.3.", "Holes, at the zone-boundary point k = (0.5, 0, 0.5): the conductivity mass is 1.9, and α uses ⟨√m⟩² = 2.7. Summed over the polar modes, α is 4.34, and with a mean phonon of 61 meV the length √(ħ/2mω) is 4.8 Å. The polaron is bound by 282 meV, and its mass is 38. With the band's anisotropy, the coupling is taken to add to the polaron's mass as α = 7.41 would in a round band. By direction and band, the masses run from about 0.78 to 28 or more, so one mass stands for them only roughly. The polaron's mass is unsure, since at so strong a coupling it rises steeply with any error in α, and the carrier may trap itself. None of these numbers for the holes counts as a value, since in r²SCAN another valley at a point near k = (0, 0, 0.08), or a flat stretch of the band, lies within 0.05 eV of their edge, and the model leaves that out."]}, "run_times": {"this_property": ["r²SCAN DFPT Γ-point phonons, permittivity and Born charges with their ground state (12 atoms, 4×4×4 k-mesh, further k-points of its own for the field's response): 19 s on 16 vCPUs (AMD EPYC).", "r²SCAN single point with band energies, 4 runs (12 atoms, 4×4×4 k-mesh): from 13 s (bands at 20 k-points) to 47 s (bands at 105 k-points) on 4 vCPUs, summing to 88 s.", "Together these used 11 vCPU-minutes."]}}